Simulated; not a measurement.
{"formula": "Ni2GaSbO6", "space_group": "R3", "property": "lattice thermal conductivity", "of": {"temperature_K": 600}, "method": {"name": "the phonons' Boltzmann equation with three-phonon, four-phonon and isotope scattering but none by spins, and wave-like tunnelling between branches, on forces from r²SCAN+U", "program": "The DFT code, phono3py 4.13 and FourPhonon 1.3, with our own scripts for the force constants", "known_error": "In our test of r²SCAN near 300 K on 44 crystals that are bonded in three dimensions, it lay typically 13% above single crystals' measured values and 50% above polycrystals', and one in ten was off by a factor of 2. None of those was a metal or a magnet, or held hydrogen."}, "notes": ["The crystal is taken as perfectly ordered, and any mixing of its elements on one kind of site, as in a solid solution, would usually lower the conductivity, and greatly if their masses differ widely.", "The conductivity is a mean over directions, for the perfect lattice as it is at 0 K, whether or not that survives to this temperature.", "The force constants were fitted to the forces in 142 randomly displaced supercells, with Born charges found by perturbation theory with PBEsol+U, on the crystal as relaxed in that, with a U of 6.2 eV on Ni.", "The forces are those of the ferrimagnetic state that was calculated, at 0 K. Heat that the spins carry is left out, and so is their scattering of phonons. That scattering would lower the lattice's part, above all where the spins are disordered. In our test at 300 K, MnF₂, MnO and MnTe, and NiO and Fe₂O₃ with a U, came out at 0.7 to 1.4 times their measured conductivities, but Cr₂O₃ at 3.4 times.", "The strongest bonds set the cubic forces' share, which says little of a loosely held atom.", "The carriers' medians are weighted by the heat that each mode carries, and that of the free path needn't be the product of the other two. These medians follow whichever modes still carry the heat, so more scattering can raise them.", "Branches are counted from the lowest at each wavevector.", "The phonons' mesh has 1,089 wavevectors, and a listed mode's share of the heat is that of all its equivalent wavevectors together. The modes nearest Γ also stand for the longer waves that the mesh misses, so their shares, and those of the lowest frequencies, depend on the mesh.", "Tunnelling between branches is in the conductivity, and is left out of the shares of the heat and of the medians.", "An element's sites are numbered in the order in which the structure lists them.", "The heat capacity and the diffusivity too are the vibrations' alone.", "Wavevectors q are in the reciprocal axes of the conventional cell.", "The values leave out spin–orbit coupling.", "The remaining notes are on the crystal's structure and ground state.", "In our tests on oxides of divalent Mn or Ni, the gap in r²SCAN with a U was mostly too narrow, by up to 1.8 eV.", "r²SCAN+U can choose the wrong magnetic order, or give one to a crystal that really has none."], "structure": {"cell": {"a": 5.109, "c": 13.673}, "sites": [["Ni", "3a", 0, 0, 0], ["Ni", "3a", 0, 0, 0.4968], ["Ga", "3a", 0, 0, 0.2068], ["Sb", "3a", 0, 0, 0.7008], ["O", "9b", 0.0399, 0.6829, 0.2695], ["O", "9b", 0.0403, 0.3559, 0.7695]], "relaxed_in": "r²SCAN+U (U = 2.4 eV on Ni)", "starting_structure": "a calculated one from the Alexandria database"}, "values": {"conductivity_W_per_m_K": 6.2, "conductivity_by_axis_W_per_m_K": {"a": 6.1, "b": 6.1, "c": 6.4}, "isotopically_pure_conductivity_W_per_m_K": 6.2, "conductivity_in_100_nm_grains_W_per_m_K": 4.4, "frequency_below_which_heat_is_carried_in_100_nm_grains_cm-1": {"50%": 98, "90%": 227}, "percent_of_heat_by_the_lowest_three_branches_in_100_nm_grains": 80, "lattice_thermal_diffusivity_mm2_per_s": 1.7, "isochoric_heat_capacity_MJ_per_m3_K": 3.71, "heat_carriers": {"median_free_path_nm": 29, "median_speed_km_per_s": 3.6, "median_lifetime_ps": 6.6, "percent_of_heat_capacity_that_carries_half_the_heat": 0.6}, "frequency_below_which_heat_is_carried_cm-1": {"50%": 77, "90%": 193}, "percent_of_heat_by_frequency_cm-1": {"0 to 25": 2, "25 to 50": 23, "50 to 75": 22, "75 to 100": 17, "100 to 125": 13, "125 to 150": 8, "150 to 175": 3, "175 to 200": 2, "200 to 225": 2, "225 to 250": 2, "over 250": 5}, "percent_of_heat_by_branch": {"1": 21, "2": 34, "3": 31, "4": 2, "5": 1, "6": 2, "7 to 30": 9}, "modes_that_carry_the_most_heat": [{"branch": 3, "at": "q = (1/11, 0, 0)", "equivalent_wavevectors": 6, "frequency_cm-1": 50, "speed_km_per_s": 7.2, "lifetime_ps": 24, "percent_of_heat": 7.5}, {"branch": 3, "at": "q = (0, 0, 1/3)", "equivalent_wavevectors": 2, "frequency_cm-1": 55, "speed_km_per_s": 6.7, "lifetime_ps": 38, "percent_of_heat": 4.9}, {"branch": 2, "at": "q = (1/11, 0, 0)", "equivalent_wavevectors": 6, "frequency_cm-1": 28, "speed_km_per_s": 4.0, "lifetime_ps": 37, "percent_of_heat": 3.8}, {"branch": 2, "at": "q = (1/11, 0, 1/3)", "equivalent_wavevectors": 6, "frequency_cm-1": 41, "speed_km_per_s": 3.8, "lifetime_ps": 35, "percent_of_heat": 3.3}, {"branch": 3, "at": "q = (1/11, 0, 1/3)", "equivalent_wavevectors": 6, "frequency_cm-1": 74, "speed_km_per_s": 6.8, "lifetime_ps": 9.5, "percent_of_heat": 2.8}, {"branch": 2, "at": "q = (0, 1/11, 1/3)", "equivalent_wavevectors": 6, "frequency_cm-1": 42, "speed_km_per_s": 3.9, "lifetime_ps": 26, "percent_of_heat": 2.6}, {"branch": 1, "at": "q = (0, 1/11, 1/3)", "equivalent_wavevectors": 6, "frequency_cm-1": 39, "speed_km_per_s": 3.7, "lifetime_ps": 24, "percent_of_heat": 2.1}, {"branch": 1, "at": "q = (1/11, 0, 0)", "equivalent_wavevectors": 6, "frequency_cm-1": 25, "speed_km_per_s": 3.6, "lifetime_ps": 25, "percent_of_heat": 2.1}], "heat_capacity_weighted_anharmonic_linewidth_percent_of_frequency": 3.0, "cubic_forces_at_classical_thermal_displacements_percent_of_harmonic": 20, "four_phonon_percent_of_heat_carrying_phonons_scattering": 8, "tunnelling_percent_of_conductivity": 8}, "ground_state": {"method": "r²SCAN+U", "program": "dft", "energy_above_hull_meV_per_atom": 34, "magnetic_order": "ferrimagnetic"}, "notes_on_the_results": {"notes": ["The conductivity would be 8% higher without four-phonon scattering, and unchanged in the relaxation-time approximation.", "Our own correction for the longest sound waves, which phono3py's mesh samples poorly, gives 13% of the conductivity.", "The grains' walls are taken to scatter every phonon. The conductivity in grains includes 0.47 W/(m K) of tunnelling, which was calculated again with the walls' scattering added to the modes' widths.", "Tunnelling isn't calculated again for the mean values without four-phonon scattering and with one isotope of each element, but is held at 0.47 W/(m K).", "By the fitted force constants, the lowest optical mode at Γ is 177 cm⁻¹, moving the atoms mostly along c, with 49% of its kinetic energy on Ni (26% on Ni1 and 23% on Ni2), 33% on Ga and 16% on Sb; and the lowest mode of the waves that double the cell, at q = (0, 0, 3/2), is 117 cm⁻¹, moving the atoms mostly perpendicular to c, with 44% of its kinetic energy on Sb, 29% on Ni (27% on Ni1) and 19% on O (10% on O2). A mode can be low because its atoms are heavy, so these shares needn't show which atom is held most loosely.", "A separate calculation of its harmonic spectrum, by frozen waves, found no imaginary mode at its own wavevectors.", "The remaining notes are on the crystal's structure and ground state.", "Its opposed Ni moments are equal, as in an antiferromagnet, and it counts as ferrimagnetic only because no symmetry relates their sites."]}, "run_times": {"this_property": ["Drawing of randomly displaced supercells: 2 s on 4 vCPUs (AMD EPYC).", "r²SCAN+U single point, 114 runs (spin-polarised): from 9 s (50 atoms, 2×2×2 k-mesh) to 27 s (50 atoms, 16 k-points) on 16 vCPUs (AMD EPYC), summing to 28 min.", "r²SCAN+U single point, 32 runs (spin-polarised): from 22 s (30 atoms, 9 k-points) to 36 s (40 atoms, 2×2×2 k-mesh) on 4 vCPUs (AMD EPYC), summing to 14 min.", "PBEsol+U single point, 2 runs (10 atoms, spin-polarised): 9 s (98 k-points) and 25 s (432 k-points) on 4 vCPUs (AMD EPYC).", "PBEsol+U relaxation (10 atoms, 98 k-points, spin-polarised, 6 steps): 14 s on 4 vCPUs (AMD EPYC).", "PBEsol+U single point with band energies (10 atoms, 432 k-points, bands at 92 k-points, spin-polarised): 10 s on 16 vCPUs (AMD EPYC).", "PBEsol+U single point with band energies, 2 runs (10 atoms, 432 k-points, spin-polarised): 22 s (bands at 7 k-points) and 25 s (bands at 25 k-points) on 4 vCPUs (AMD EPYC).", "PBEsol+U DFPT permittivity and Born charges with their ground state (10 atoms, 162 k-points, further k-points of its own for the field's response, spin-polarised): 32 s on 16 vCPUs (AMD EPYC).", "phono3py and FourPhonon, phonon Boltzmann transport with three-phonon scattering and randomly sampled four-phonon processes, after a fit of force constants to given forces (10 atoms, 1,089 three-phonon q-points): 5.2 min on 16 vCPUs (AMD EPYC).", "Together these used 10 vCPU-hours."]}}